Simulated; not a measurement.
{"property": "core-level binding energies and their shifts (XPS)", "surface": "bare TiN(100)", "species": "SiI4 (silicon tetraiodide), adsorbed whole. 4 of its I are each bonded to 1 Ti of the surface; its Si is bonded to 1 Ti of the surface.", "series": ["Core levels after adsorption of the compounds SiX4 on bare TiN(100), changing the ligands", "Core levels after adsorption of the compounds MI4 on bare TiN(100), changing the central atom M", "Core levels after adsorption of SiI4 on the metals, nitrides and oxides that meet in selective deposition, changing the surface"], "slab": "The slab was cut from the bulk crystal, with 4 atomic layers. The lowest 2 are held at the bulk's places. Here its cell has 52 Ti, 52 N, Si and 4 I in all, on 1.16 nm², which makes 0.86 of the added species per nm².", "definition": "A binding energy is the energy that takes one electron out of that atom's core shell, with the other electrons relaxed and the nuclei held, as in the main line of an X-ray photoelectron spectrum (XPS). It counts from the Fermi level. For a shift from a gas, the clean face's work function is added. A shift is this line less the other, so that a positive one is a higher binding energy. Its initial-state part is the change in the depth of the shell's Kohn–Sham level without a hole, and its final-state part is the rest, which is negative where the hole is better screened. Satellites, multiplets and vibrations are left out.", "method": "Plane-wave PAW DFT in VASP 6.6.1, in r²SCAN, RPBE and PBEsol, all on that one structure, with a cutoff of 450 eV, real-space projectors, Gaussian smearing of 0.15 eV, a Γ-centred 3×3 mesh, and the Coulomb kernel cut off across the vacuum. The PAW files are Ti_sv, N_GW, Si_GW and I. Each energy is the difference of two self-consistent total energies, with and without the hole (ΔSCF). The hole is spherical and has no spin, and the rest of the core is frozen. The runs have no spin. The electron goes to the Fermi level. Our own classical correction, for a charge and its mirror image with the calculated dipole, takes out the repulsion of the hole's periodic images. Charges are Bader's, from critic2, and count the hole's own. They're only a rough guide to a shift, since a hole makes its atom's basin swell, and the border between two atoms of one element moves easily. So a species' gain of Bader electrons overstates what the hole draws from the slab, most of all where its atom is bonded to the surface. A bond here is a distance within about 0.4 Å of the sum of two covalent radii.", "scale": "The calculation gives only differences, so each functional is made to match one measured line of each element, which no shift depends on: Si 2p3/2 at 107.1 eV in SiH4 gas (our estimate from the 107.3 eV that Ozaki et al., 2016 give for Si 2p, which we take for the doublet's centre); I 3d5/2 at 627.56 eV in HI gas (as given by Beach, 1985); Ti 2p3/2 at 453.8 eV from the Fermi level in titanium (as given by the X-Ray Data Booklet); N 1s at 405.52 eV in NH3 gas (as given by Jana and Herbert, 2023).", "known_errors": "Our lab check was on faces of metals, clean and with atoms or small molecules. r²SCAN missed 19 measured shifts of the substrate's own top atoms by 0.07 eV on average, or 20% of their mean size (RPBE by 0.06 eV and PBEsol by 0.06 eV), and by 0.1 at most, and had the right sign in 15 of the 15 of 0.2 eV or more. It missed 34 binding energies by 0.20 eV on average, or 0.05% (RPBE by 0.26 eV and PBEsol by 0.27 eV), and by 0.7 at most. In a change of those from one species or surface to another it missed by 0.29 eV, or 23% of the changes' mean size. That met our own marks. It had no case like this one, with such a species on this sort of substrate, so these values' errors may be larger. The scale of Ti is set in a metallic crystal, and carries over to other materials less well. On such scales r²SCAN's binding energies of gases were off from measurements by -0.1 to +0.1 eV for Sn, -1.2 to -0.3 eV for Ti, -1.1 to -0.3 eV for Cr, +0.3 to +0.4 eV for Fe and +0.2 to +0.9 eV for Co (at most 0.3%), and no other element was tested. A distance between such a line and another element's has that error too, and shifts between like compounds should be surer. On the molecules by which we chose the PAW files, r²SCAN's shifts differed on average from those of all-electron PySCF, whose whole core relaxes, by 0.18 eV for Si (7%; 6 molecules; 0.11 eV in the final-state part alone), 0.05 eV for I (1%; 3 molecules; 0.32 eV in the final-state part alone), 0.09 eV for Ti (3%; 3 molecules; 0.10 eV in the final-state part alone) and 0.04 eV for N (1%; 8 molecules; 0.02 eV in the final-state part alone). In tests on Al, Cu or Ru, a line moved by 0.02 eV on average and 0.07 at most with the holes twice as far apart, at the same coverage (6 holes, in PBEsol); by 0.01 eV on average and 0.02 at most with a finer k-mesh (6 holes, in PBEsol); by 0.04 eV on average and 0.14 at most with a cutoff of 600 eV and exact projectors (6 holes, in r²SCAN). At the top of a tall species the holes' distance moved one by 0.11 eV. No thicker slab of a metal was tested. No shift of a surface species from a free molecule was checked against measurements, and such a one also has the error of the face's vacuum level. The lines are for this coverage, and include the field of the species in the other cells. In three PBEsol tests outside metals, a quarter of the coverage moved a line by 0.14 to 0.37 eV, or 14 to 27% of the species' change to the vacuum level. A line also depends on its structure: bonds 0.02 Å shorter moved one molecule's Hf 4f by 0.22 eV.", "doubts_on_the_structure": ["It counts as whole, but has 4 I–Si bonds stretched by over 18%, and so has gone part of the way to a reaction."], "substrate": {"about": "Its own lines are of a hole in a supercell of 128 atoms of the bulk crystal, at the slab's calculated lattice. The scales' crystals have lattices of their own, so even a pure metal's line can differ a little from the one that sets its scale.", "binding_energy_eV": {"Ti 2p3/2": {"r²SCAN": 454.73, "RPBE": 454.75, "PBEsol": 454.76}, "N 1s": {"r²SCAN": 397.22, "RPBE": 397.22, "PBEsol": 397.43}}, "clean_face's_work_function_eV": {"r²SCAN": 2.71, "RPBE": 2.63, "PBEsol": 2.91}, "work_function_with_the_species_in_r²SCAN_eV": 4.86}, "lines": [{"line": "Si 2p3/2", "atom": "Si1", "which_is": "Si in SiI4, bonded to Ti of the surface", "atoms_like_it_with_itself": 1, "bond_lengths_ang": {"surface Ti": [2.68]}, "height_over_the_clean_face's_outermost_heavy_atom_ang": 2.6, "binding_energy_eV": {"r²SCAN": 99.37, "RPBE": 99.5, "PBEsol": 99.69}, "shifts": [{"from": "free SiI4's Si bonded to 4 I", "eV": {"r²SCAN": -6.72, "RPBE": -6.38, "PBEsol": -6.11}, "initial-state_part_in_r²SCAN_eV": -3.73, "final-state_part_in_r²SCAN_eV": -2.99}], "in_r²SCAN": {"bader_charge_without_and_with_the_hole_e": [0.41, 0.0], "species'_gain_of_bader_electrons_with_the_hole": 1.05, "correction_for_the_hole's_images_already_included_eV": 0.0}}, {"line": "I 3d5/2", "atom": "I2", "which_is": "I in SiI4, bonded to Ti of the surface", "atoms_like_it_with_itself": 4, "bond_lengths_ang": {"surface Ti": [2.85]}, "height_over_the_clean_face's_outermost_heavy_atom_ang": 2.8, "binding_energy_eV": {"r²SCAN": 619.06, "RPBE": 619.13, "PBEsol": 619.14}, "shifts": [{"from": "free SiI4's I bonded to Si", "eV": {"r²SCAN": -4.75, "RPBE": -4.67, "PBEsol": -4.47}, "initial-state_part_in_r²SCAN_eV": -2.49, "final-state_part_in_r²SCAN_eV": -2.26}], "in_r²SCAN": {"bader_charge_without_and_with_the_hole_e": [-0.51, 0.01], "species'_gain_of_bader_electrons_with_the_hole": 0.71, "correction_for_the_hole's_images_already_included_eV": -0.02}}, {"line": "Ti 2p3/2", "atom": "Ti3", "which_is": "surface Ti bonded to 5 N, and to I of the species", "atoms_like_it_with_itself": 4, "bond_lengths_ang": {"N": [2.11, 2.11, 2.12, 2.13, 2.13], "species I": [2.85]}, "height_over_the_clean_face's_outermost_heavy_atom_ang": 0.0, "binding_energy_eV": {"r²SCAN": 455.06, "RPBE": 455.02, "PBEsol": 455.02}, "shifts": [{"from": "the substrate's own line", "eV": {"r²SCAN": 0.34, "RPBE": 0.27, "PBEsol": 0.26}, "initial-state_part_in_r²SCAN_eV": 0.43, "final-state_part_in_r²SCAN_eV": -0.09}], "in_r²SCAN": {"bader_charge_without_and_with_the_hole_e": [1.87, 1.48], "correction_for_the_hole's_images_already_included_eV": 0.0}}, {"line": "Ti 2p3/2", "atom": "Ti4", "which_is": "surface Ti bonded to 5 N, and to Si of the species", "atoms_like_it_with_itself": 1, "bond_lengths_ang": {"N": [2.05, 2.12, 2.12, 2.12, 2.12], "species Si": [2.68]}, "height_over_the_clean_face's_outermost_heavy_atom_ang": -0.1, "binding_energy_eV": {"r²SCAN": 454.65, "RPBE": 454.63, "PBEsol": 454.61}, "shifts": [{"from": "the substrate's own line", "eV": {"r²SCAN": -0.07, "RPBE": -0.12, "PBEsol": -0.14}, "initial-state_part_in_r²SCAN_eV": -0.15, "final-state_part_in_r²SCAN_eV": 0.08}], "in_r²SCAN": {"bader_charge_without_and_with_the_hole_e": [1.77, 1.4], "correction_for_the_hole's_images_already_included_eV": 0.0}}], "agreement_of_the_functionals": {"shifts_whose_sign_they_agree_on": 3, "shifts_whose_sign_they_disagree_on": 0, "other_shifts_within_0.1_eV_of_zero_in_one_or_more": 1, "their_mean_span": "0.26 eV, or 9% of the shifts' mean size"}, "clean_face's_top_atoms'_binding_energies_in_r²SCAN_eV": ["Ti bonded to 5 N, 0.2 Å deep: 454.80", "Ti bonded to 6 N, 2.2 Å deep: 454.55"], "structure": {"about": "In Å, with z along the outward normal. The atoms with lines are numbered, and the rest of the species and the slab's nearest atoms follow.", "cell_ang": [[10.77, 0.0, 0.0], [0.0, 10.77, 0.0], [0.0, 0.0, 20.0]], "atoms": ["Si1 0.00 0.00 0.00", "I2 1.61 2.42 0.25", "Ti3 1.66 2.48 -2.59", "Ti4 0.00 0.00 -2.68", "I 2.42 -1.61 0.25", "I -2.42 1.60 0.25", "I -1.60 -2.42 0.25", "N 0.00 0.00 -4.73", "N -0.42 2.08 -2.66", "N 2.08 0.42 -2.66", "N 1.66 2.48 -4.71", "N 0.42 -2.08 -2.66", "N -2.08 -0.42 -2.66", "N 1.24 4.57 -2.63", "N 3.74 2.90 -2.63", "Ti -2.48 1.66 -2.59", "Ti -1.66 -2.48 -2.60", "Ti 2.48 -1.66 -2.60", "Ti -2.06 -0.41 -4.74", "Ti -0.41 2.06 -4.74", "Ti 0.41 -2.06 -4.74", "Ti 2.06 0.41 -4.74", "Ti -0.82 4.13 -2.72", "Ti 4.13 0.82 -2.72", "Ti 3.31 4.96 -2.73", "Ti 1.25 4.53 -4.74", "Ti 3.72 2.89 -4.74"]}, "run_times": ["the ground state of a slab in VASP, in PBEsol and then RPBE and then r²SCAN (109 atoms): 2,221 s on 16 vCPUs (Intel Xeon).", "a core hole of a slab in VASP, in PBEsol and then RPBE and then r²SCAN, 4 runs (109 atoms): 2,934 to 4,311 s each on 16 vCPUs (AMD EPYC, Intel Xeon)."]}